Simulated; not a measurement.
{"property": "core-level binding energies and their shifts (XPS)", "surface": "α-cristobalite SiO₂(101) with 4.9 single silanols per nm²", "species": "What this step leaves on the surface.", "step": "Hydrogen abstraction by a radical, on α-cristobalite SiO₂(101) with 4.9 single silanols per nm²: first Mo(NtBu)₂(NMe₂)₂ binds at O–H and loses NMe₂ as HNMe₂; and in this step the radical O takes a hydrogen from the grafted group's NMe₂", "equation": "O–Mo(NtBu)₂(NMe₂)* + O → O–Mo(NtBu)₂(NMeCH₂)* + OH", "notation": "A star marks what is bound to the surface. The atoms before a grafted atom count the surface's hydrogens that its ligands have taken, and it may be bonded to more. NtBu is tert-butylimido and NMe₂ is dimethylamido.", "molecules": ["Mo(NtBu)₂(NMe₂)₂, bis(tert-butylimido)bis(dimethylamido)molybdenum", "O, oxygen atom"], "structure_from": "r²SCAN+rVV10 in our DFT code relaxed it, after a search with a learned potential. In that functional the step's energy is -0.86 eV, where a negative one is downhill. That doesn't show that the step occurs, and the product may have lower forms.", "series": ["Core levels after a step on α-cristobalite SiO₂(101) with 4.9 single silanols per nm²: first M(NtBu)₂(NMe₂)₂ binds at O–H and loses NMe₂ as HNMe₂; and in this step the radical O takes a hydrogen from the grafted group's NMe₂, changing the central atom M", "Core levels after a step on α-cristobalite SiO₂(101) with 4.9 single silanols per nm²: first Mo(NtBu)₂(NMe₂)₂ binds at O–H and loses NMe₂ as HNMe₂; and in this step the radical R takes a hydrogen from the grafted group's NMe₂, changing the radical R"], "slab": "The slab was cut from the bulk crystal, with two sheets of tetrahedra. Its lowest layers are held at the bulk's places, and their cut bonds are capped with H. Its top was annealed with the learned potential PET-MAD-S 1.6, and r²SCAN+rVV10 then chose among several forms. Here its cell has 64 O, 32 Si, 38 H, Mo, 10 C and 3 N in all, on 1.63 nm², which makes 0.61 of the added species per nm².", "definition": "A binding energy is the energy that takes one electron out of that atom's core shell, with the other electrons relaxed and the nuclei held, as in the main line of an X-ray photoelectron spectrum (XPS). It counts from the clean face's vacuum level, with the substrate's own lines held where they are on the clean face, as spectra are aligned in practice. A measured spectrum counts from the sample's Fermi level, and so lies several eV lower, so it's the distances between the lines here, the substrate's included, that compare with one. A shift is this line less the other, so that a positive one is a higher binding energy. Its initial-state part is the change in the depth of the shell's Kohn–Sham level without a hole, and its final-state part is the rest, which is negative where the hole is better screened. Satellites, multiplets and vibrations are left out.", "method": "Plane-wave PAW DFT in VASP 6.6.1, in r²SCAN, HSE06 and PBEsol, all on that one structure, with a cutoff of 450 eV, real-space projectors, Gaussian smearing of 0.05 eV, the Γ point, and the Coulomb kernel cut off across the vacuum. The PAW files are O, Si_GW, H, Mo_sv, C and N_GW. Each energy is the difference of two self-consistent total energies, with and without the hole (ΔSCF). The hole is spherical and has no spin, and the rest of the core is frozen. The runs are spin-polarised, with the total moment held at 1 μB. The electron leaves the slab. Our own classical correction turns the thin slab, with a hole in every cell, into a thick solid with one hole. It treats the hole as a charge in a layered dielectric (after Komsa and Pasquarello, Phys. Rev. Lett. 110, 095505, 2013), whose permittivity is the slab's own answer to a field in r²SCAN. With a hole the bands' fillings are held, with few or no empty bands, so VASP's warnings of too few bands and of their order are expected. The energy is minimised until a step gains under 3 meV, or for at most 21 steps (twice, if those still gain over 30), in PBEsol from the ground state's orbitals, and then in each other functional from the last one's. That aims at the state which grows out of the ground state, though where the hole pulls an empty level down, electrons can drift into it. Charges are Bader's, from critic2, and count the hole's own. They're only a rough guide to a shift, since a hole makes its atom's basin swell, and the border between two atoms of one element moves easily. So a species' gain of Bader electrons overstates what the hole draws from the slab, most of all where its atom is bonded to the surface. A bond here is a distance within about 0.4 Å of the sum of two covalent radii.", "scale": "", "known_errors": "Our lab check was on OH, water and small molecules on oxides, half of them on TiO₂. r²SCAN missed 14 measured shifts between two lines of one element in one sample by 0.30 eV on average, or 11% of their mean size (HSE06 by 0.31 eV and PBEsol by 0.29 eV), and by 1.1 at most, and had the right sign in 14 of the 14 of 0.2 eV or more. It missed 4 distances between lines of unlike elements by 0.34 eV on average, or 0.16% (HSE06 by 0.26 eV and PBEsol by 0.53 eV), and by 0.5 at most. That met our own marks. It had no case like this one, with such a species on this sort of substrate, so these values' errors may be larger. A transition metal's own line in a compound is less sure: r²SCAN missed 6 measured shifts of Ti, Cr, Fe and Co between gases by 0.45 eV on average, or 18% (HSE06 by 0.30 eV). The scale of Mo is set in a metallic crystal, and carries over to other materials less well. On such scales r²SCAN's binding energies of gases were off from measurements by -0.1 to +0.1 eV for Sn, -1.2 to -0.3 eV for Ti, -1.1 to -0.3 eV for Cr, +0.3 to +0.4 eV for Fe and +0.2 to +0.9 eV for Co (at most 0.3%), and no other element was tested. A distance between such a line and another element's has that error too, and shifts between like compounds should be surer. On the molecules by which we chose the PAW files, r²SCAN's shifts differed on average from those of all-electron PySCF, whose whole core relaxes, by 0.17 eV for Mo (3%; 4 molecules; 0.04 eV in the final-state part alone), 0.04 eV for N (1%; 8 molecules; 0.02 eV in the final-state part alone), 0.05 eV for C (1%; 10 molecules; 0.03 eV in the final-state part alone), 0.03 eV for O (2%; 8 molecules; 0.05 eV in the final-state part alone) and 0.18 eV for Si (7%; 6 molecules; 0.11 eV in the final-state part alone). In tests on a few insulators and semiconductors, a line moved by 0.03 eV on average and 0.16 at most with the holes twice as far apart, at the same coverage (21 holes, in PBEsol); by 0.03 eV on average and 0.10 at most with a thicker slab (9 holes, in PBEsol); by 0.01 eV on average and 0.08 at most with a finer k-mesh (15 holes, in PBEsol); by 0.03 eV on average and 0.13 at most with a cutoff of 600 eV and exact projectors (9 holes, in r²SCAN). Between our thin slabs of one compound, the distance of the substrate's own lines from each other varies by up to about 0.4 eV (0.7 in SrTiO₃). No shift of a surface species from a free molecule was checked against measurements, and such a one also has the error of the face's vacuum level. The lines are for this coverage, and include the field of the species in the other cells. In three PBEsol tests outside metals, a quarter of the coverage moved a line by 0.14 to 0.37 eV, or 14 to 27% of the species' change to the vacuum level. A line also depends on its structure: bonds 0.02 Å shorter moved one molecule's Hf 4f by 0.22 eV.", "substrate": {"about": "Its own lines are of a hole on one atom near the clean slab's middle, which is only 4 Å under its outermost atoms, moved by their initial-state shifts to the mean of that element's atoms there.", "binding_energy_eV": {"Si 2p3/2": {"r²SCAN": 108.64, "HSE06": 108.69, "PBEsol": 108.4}, "O 1s": {"r²SCAN": 537.97, "HSE06": 537.95, "PBEsol": 537.94}}, "electronic_permittivity_in_the_slab's_middle_in_r²SCAN": 2.2, "change_of_the_vacuum_level_from_the_clean_face's_in_r²SCAN_eV": -0.78}, "lines": [{"line": "Mo 3d5/2", "atom": "Mo1", "which_is": "Mo in C10H23MoN3, bonded to 3 N, and to O of the surface", "atoms_like_it_with_itself": 1, "bond_lengths_ang": {"N": [1.74, 1.78, 2.11], "surface O": [1.95]}, "height_over_the_clean_face's_outermost_heavy_atom_ang": 1.5, "doubt": "The atom has a moment, so its measured line is split by the hole's spin, and this is only about the mean of those parts.", "binding_energy_eV": {"r²SCAN": 235.58, "HSE06": 235.97, "PBEsol": 235.3}, "shifts": [{"from": "free Mo(NtBu)2(NMe2)2's Mo bonded to 4 N", "eV": {"r²SCAN": 0.4, "HSE06": 0.22, "PBEsol": 0.46}, "initial-state_part_in_r²SCAN_eV": 0.99, "final-state_part_in_r²SCAN_eV": -0.59}], "in_r²SCAN": {"bader_charge_without_and_with_the_hole_e": [2.12, 1.84], "species'_gain_of_bader_electrons_with_the_hole": 0.21, "moment_without_and_with_the_hole_muB": [0.59, 0.69], "correction_for_the_hole's_images_already_included_eV": 2.25}}, {"line": "N 1s", "atom": "N2", "which_is": "N in C10H23MoN3, bonded to 2 C and Mo", "atoms_like_it_with_itself": 1, "bond_lengths_ang": {"C": [1.29, 1.47], "Mo": [2.11]}, "height_over_the_clean_face's_outermost_heavy_atom_ang": 1.8, "binding_energy_eV": {"r²SCAN": 405.0, "HSE06": 405.25, "PBEsol": 405.21}, "shifts": [{"from": "free Mo(NtBu)2(NMe2)2's N bonded to 2 C and Mo", "eV": {"r²SCAN": 1.93, "HSE06": 2.13, "PBEsol": 1.96}, "initial-state_part_in_r²SCAN_eV": 2.82, "final-state_part_in_r²SCAN_eV": -0.89}], "in_r²SCAN": {"bader_charge_without_and_with_the_hole_e": [-1.31, -1.24], "species'_gain_of_bader_electrons_with_the_hole": 0.17, "correction_for_the_hole's_images_already_included_eV": 2.24}}, {"line": "C 1s", "atom": "C3", "which_is": "C in C10H23MoN3, bonded to 2 H and N", "atoms_like_it_with_itself": 1, "bond_lengths_ang": {"H": [1.08, 1.09], "N": [1.29]}, "height_over_the_clean_face's_outermost_heavy_atom_ang": 1.4, "doubt": "Its energy was slow to settle, probably as electrons drifted into a level that the hole pulls down. So every functional's value may include some or all of that transfer, and a measured line may be split, or lie higher. ", "binding_energy_eV": {"r²SCAN": 290.64, "HSE06": 290.78, "PBEsol": 290.65}, "shifts": [{"from": "free Mo(NtBu)2(NMe2)2's C bonded to 3 H and N", "eV": {"r²SCAN": -0.12, "HSE06": 0.01, "PBEsol": -0.09}, "initial-state_part_in_r²SCAN_eV": 2.04, "final-state_part_in_r²SCAN_eV": -2.16}], "in_r²SCAN": {"bader_charge_without_and_with_the_hole_e": [0.58, -0.57], "species'_gain_of_bader_electrons_with_the_hole": 0.16, "moment_without_and_with_the_hole_muB": [0.17, 0.24], "correction_for_the_hole's_images_already_included_eV": 2.22}}, {"line": "N 1s", "atom": "N4", "which_is": "N in C10H23MoN3, bonded to C and Mo", "atoms_like_it_with_itself": 2, "bond_lengths_ang": {"C": [1.45], "Mo": [1.78]}, "hydrogen_bonds": ["accepted from O, 1.75 Å from the H"], "height_over_the_clean_face's_outermost_heavy_atom_ang": 1.8, "binding_energy_eV": {"r²SCAN": 402.64, "HSE06": 402.65, "PBEsol": 402.89}, "shifts": [{"from": "free Mo(NtBu)2(NMe2)2's N bonded to C and Mo", "eV": {"r²SCAN": 0.57, "HSE06": 0.45, "PBEsol": 0.61}, "initial-state_part_in_r²SCAN_eV": 1.08, "final-state_part_in_r²SCAN_eV": -0.51}], "in_r²SCAN": {"bader_charge_without_and_with_the_hole_e": [-1.16, -1.1], "species'_gain_of_bader_electrons_with_the_hole": 0.18, "range_of_the_like_atoms'_initial-state_shifts_from_this_one_eV": [0.0, 0.07], "correction_for_the_hole's_images_already_included_eV": 2.24}}, {"line": "C 1s", "atom": "C5", "which_is": "C in C10H23MoN3, bonded to N and 3 C", "atoms_like_it_with_itself": 2, "bond_lengths_ang": {"N": [1.45], "C": [1.53, 1.53, 1.53]}, "height_over_the_clean_face's_outermost_heavy_atom_ang": 2.5, "binding_energy_eV": {"r²SCAN": 291.17, "HSE06": 291.22, "PBEsol": 291.28}, "shifts": [{"from": "free Mo(NtBu)2(NMe2)2's C bonded to N and 3 C", "eV": {"r²SCAN": 0.18, "HSE06": 0.13, "PBEsol": 0.17}, "initial-state_part_in_r²SCAN_eV": 0.67, "final-state_part_in_r²SCAN_eV": -0.49}], "in_r²SCAN": {"bader_charge_without_and_with_the_hole_e": [0.42, -0.68], "species'_gain_of_bader_electrons_with_the_hole": 0.1, "range_of_the_like_atoms'_initial-state_shifts_from_this_one_eV": [0.0, 0.12], "correction_for_the_hole's_images_already_included_eV": 2.29}}, {"line": "C 1s", "atom": "C6", "which_is": "C in C10H23MoN3, bonded to 3 H and N", "atoms_like_it_with_itself": 1, "bond_lengths_ang": {"H": [1.09, 1.09, 1.09], "N": [1.47]}, "height_over_the_clean_face's_outermost_heavy_atom_ang": 2.6, "binding_energy_eV": {"r²SCAN": 291.79, "HSE06": 291.97, "PBEsol": 291.72}, "shifts": [{"from": "free Mo(NtBu)2(NMe2)2's C bonded to 3 H and N", "eV": {"r²SCAN": 1.03, "HSE06": 1.19, "PBEsol": 0.99}, "initial-state_part_in_r²SCAN_eV": 1.56, "final-state_part_in_r²SCAN_eV": -0.53}], "in_r²SCAN": {"bader_charge_without_and_with_the_hole_e": [0.33, -0.79], "species'_gain_of_bader_electrons_with_the_hole": 0.11, "correction_for_the_hole's_images_already_included_eV": 2.28}}, {"line": "C 1s", "atom": "C7", "which_is": "C in C10H23MoN3, bonded to 3 H and C", "atoms_like_it_with_itself": 6, "bond_lengths_ang": {"H": [1.09, 1.09, 1.09], "C": [1.53]}, "height_over_the_clean_face's_outermost_heavy_atom_ang": 1.9, "binding_energy_eV": {"r²SCAN": 289.91, "HSE06": 289.93, "PBEsol": 289.93}, "shifts": [{"from": "free Mo(NtBu)2(NMe2)2's C bonded to 3 H and C", "eV": {"r²SCAN": 0.03, "HSE06": 0.01, "PBEsol": 0.02}, "initial-state_part_in_r²SCAN_eV": 0.54, "final-state_part_in_r²SCAN_eV": -0.51}], "in_r²SCAN": {"bader_charge_without_and_with_the_hole_e": [0.01, -1.09], "species'_gain_of_bader_electrons_with_the_hole": 0.07, "range_of_the_like_atoms'_initial-state_shifts_from_this_one_eV": [-0.11, 0.28], "correction_for_the_hole's_images_already_included_eV": 2.26}}, {"line": "O 1s", "atom": "O8", "which_is": "surface O bonded to Si, and to Mo of the species", "atoms_like_it_with_itself": 1, "bond_lengths_ang": {"Si": [1.59], "species Mo": [1.95]}, "height_over_the_clean_face's_outermost_heavy_atom_ang": -0.4, "binding_energy_eV": {"r²SCAN": 536.36, "HSE06": 536.29, "PBEsol": 536.46}, "shifts": [{"from": "the substrate's own line", "eV": {"r²SCAN": -1.61, "HSE06": -1.66, "PBEsol": -1.49}, "initial-state_part_in_r²SCAN_eV": -0.61, "final-state_part_in_r²SCAN_eV": -1.0}], "in_r²SCAN": {"bader_charge_without_and_with_the_hole_e": [-1.45, -0.85], "correction_for_the_hole's_images_already_included_eV": 2.13}}], "agreement_of_the_functionals": {"shifts_whose_sign_they_agree_on": 6, "shifts_whose_sign_they_disagree_on": 0, "other_shifts_within_0.1_eV_of_zero_in_one_or_more": 2, "their_mean_span": "0.15 eV, or 20% of the shifts' mean size"}, "clean_face's_top_atoms'_binding_energies_in_r²SCAN_eV": ["O bonded to H and Si, 0.3 Å deep: 538.52", "O bonded to 2 Si, 1.3 Å deep: 538.13", "O bonded to 2 Si, 1.9 Å deep: 538.04", "O bonded to 2 Si, 2.9 Å deep: 537.98"], "structure": {"about": "In Å, with z along the outward normal. The atoms with lines are numbered, and the rest of the species and the slab's nearest atoms follow.", "cell_ang": [[12.857, 0.0, 0.0], [-2.052, 12.692, 0.0], [0.0, 0.0, 24.0]], "atoms": ["Mo1 0.00 0.00 0.00", "N2 -2.07 0.24 0.32", "C3 -2.91 -0.66 -0.07", "N4 0.75 1.58 0.34", "C5 1.76 2.34 1.06", "C6 -2.57 1.36 1.12", "C7 0.78 -3.73 0.44", "O8 -0.35 -0.42 -1.87", "C 2.62 3.11 0.06", "C 1.01 3.32 1.96", "C 2.63 1.41 1.90", "H 3.36 3.72 0.59", "H 2.02 3.77 -0.56", "H 3.17 2.42 -0.59", "H 0.39 2.78 2.68", "H 1.72 3.94 2.51", "H 0.37 3.97 1.37", "H 3.16 0.70 1.25", "H 2.02 0.84 2.60", "H 3.37 1.98 2.46", "C 0.43 -2.75 2.73", "C 1.16 -2.60 1.39", "C 2.68 -2.58 1.62", "N 0.76 -1.35 0.80", "H 0.69 -1.93 3.40", "H -0.65 -2.75 2.57", "H 0.71 -3.69 3.21", "H 3.20 -2.45 0.67", "H 2.95 -1.76 2.29", "H 3.00 -3.52 2.06", "H -0.30 -3.74 0.26", "H 1.07 -4.70 0.85", "H 1.29 -3.61 -0.52", "H -3.96 -0.61 0.20", "H -2.56 -1.48 -0.69", "H -3.66 1.43 1.03", "H -2.11 2.29 0.77", "H -2.29 1.22 2.16", "Si -0.42 -1.11 -3.30", "H -0.10 2.58 -0.82", "H -2.81 2.75 -1.55", "H 2.74 -0.78 -1.17", "O 3.52 -3.64 -1.77", "O 0.15 -0.07 -4.41", "O 0.99 4.70 -2.79", "O -1.93 -1.57 -3.68", "O 0.44 -2.48 -3.34", "H 4.42 -3.46 -1.47", "O 3.41 -0.12 -1.36", "O -0.71 3.14 -1.39", "O -4.41 -1.68 -2.80", "O 4.72 1.56 -2.80", "Si 3.47 0.53 -2.85", "O 2.11 1.33 -3.22", "O -3.75 2.69 -1.78", "O 1.81 -4.66 -3.51", "Si -0.30 3.72 -2.84", "Si -3.39 -0.91 -3.80", "O -0.71 -4.84 -2.80", "Si 0.94 1.34 -4.34", "Si 0.33 -4.04 -3.75", "O -3.25 0.65 -3.40"]}, "run_times": ["the ground state of a slab in VASP, in PBEsol and then r²SCAN and then HSE06, with its answer to a field (148 atoms): 3,489 s on 16 vCPUs (AMD EPYC).", "a core hole of a slab in VASP, in PBEsol and then r²SCAN and then HSE06, 8 runs (148 atoms): 1,704 to 3,340 s each on 16 vCPUs (AMD EPYC, Intel Xeon)."]}